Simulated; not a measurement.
{"formula": "TiCo3Ir2Al2", "space_group": "P-4m2", "property": "plasma frequency and Fermi velocity", "method": {"name": "r²SCAN", "program": "The DFT code and BoltzTraP2 26.3.1", "known_error": "In our tests on 28 metals, its plasma frequencies missed the measured ones by 13% in the median and were mostly too high, most of all in the magnets Fe and FeSn, at 1.7 and 2.6 times the measured."}, "notes": ["BoltzTraP2 interpolated the bands from 189 irreducible k-points. The sums over the Fermi surface are at 300 K, without spin–orbit coupling. The plasma frequency is Drude's, unscreened. All electrons are taken to have one mean free path λ, which isn't calculated. Correlations that make electrons heavier are left out.", "These are the figures of the magnetic order that is given, and can change much with that order.", "The remaining notes are on the crystal's structure and ground state.", "r²SCAN puts the magnetic metals Cr, Fe and Co too low in energy beside many of their compounds, so one that has been made can seem unstable, most of all where that element is among its competing phases.", "r²SCAN can give a metal moments that are too large, or that the real one lacks, and can choose the wrong order."], "values": {"plasma_frequency_eV": 3.32, "rms_fermi_velocity_1e5_m_per_s": 4.47, "resistivity_times_mean_free_path_1e-16_ohm_m2": 22.7, "lowest_plasma_frequency_eV": 2.21, "highest_plasma_frequency_eV": 3.76, "resistivity_times_mean_free_path_along_best_axis_1e-16_ohm_m2": 18.8, "resistivity_times_mean_free_path_along_worst_axis_1e-16_ohm_m2": 39.1, "spin_polarisation_of_current_percent": 84}, "structure": {"cell": {"a": 4.19, "c": 5.904}, "sites": [["Ti", "1a", 0, 0, 0], ["Co", "1c", 0.5, 0.5, 0.5], ["Co", "2g", 0, 0.5, 0.263], ["Ir", "2g", 0, 0.5, 0.7493], ["Al", "1b", 0.5, 0.5, 0], ["Al", "1d", 0, 0, 0.5]], "relaxed_in": "r²SCAN", "starting_structure": "a calculated one from the Open Quantum Materials Database"}, "ground_state": {"method": "r²SCAN", "program": "dft", "energy_above_hull_meV_per_atom": 83, "magnetic_order": "ferromagnetic"}, "notes_on_the_results": {"notes": ["The plasma frequency is 3.76 eV in the ab plane and 2.21 along c, with a root mean square of 3.32.", "The resistivity times λ is 18.8 × 10⁻¹⁶ Ω m² in the ab plane and 39.1 along c, with a harmonic mean of 22.7.", "The mean plasma frequency is 3.19 eV for the majority spin and 0.93 eV for the minority spin, which add in squares. In these sums the two spins have 0.17 and 0.10 states per eV and atom, with root-mean-square velocities of 5.46 and 2.03 × 10⁵ m/s. With one relaxation time, the current's spin polarisation is 84%, in favour of the majority spin."]}, "run_times": {"this_property": ["r²SCAN single point with band energies, 3 runs (8 atoms, 864 k-points, spin-polarised): from 17 s (bands at 84 k-points) to 28 s (bands at 320 k-points) on 16 vCPUs (AMD EPYC), summing to 66 s.", "BoltzTraP2, band interpolation and Boltzmann transport, 2 runs (8 atoms, 9 bands): 6 s (84 irreducible k-points) and 6 s (189 irreducible k-points) on 4 vCPUs (AMD EPYC).", "Together these used 18 vCPU-minutes."]}}